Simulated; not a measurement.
{"series": "Wet etching by H₂O₂, as an oxidant, with 6 further water molecules: M(OH)₂(H₂O)–PH₂", "what_changes": "the element M", "about": "These values are gathered from the members' own records, and the series may have further members that aren't given here. A pair of members is compared in the methods that have both. The methods disagree on it if two put it in opposite orders, each by more than any stated margin, and it's otherwise too close to tell if one is within that margin. Signs are counted likewise. A percentage is null where the mean size is within the margin. Agreement between methods doesn't show that they're right.", "quantities": [{"quantity": "the free-energy barrier at 25 °C, in kJ/mol, as the largest rise from the separate reactants, their complex or an intermediate", "methods_and_checks": ["Each cluster is a free molecule, whose name gives the bond that breaks after a dash, or as atoms 1 and 2 of its SMILES, and one step's rate isn't a film's etch rate. The functionals' values are def2-TZVPD single points by PySCF 2.15.1, in SMD water unless another continuum is named, on B3LYP-D4's structures, which a learned potential proposed, and with B3LYP-D4's vibrations. Any CCSD(T) is Psi4 1.11's DLPNO, with MP2's correction to the basis limit and ωB97M-V's solvation. The separate reactants are the cluster alone, and the etchant with its waters, each at 1 mol/L but for water, which is pure. Every method's barrier is along the path whose top is the lowest found by ωB97M-V, though it may start from a minimum beside that path, and every method's highest free energy is on that same path, which needn't be the lowest by the other methods. These calculations missed their check against measurements. ωB97M-V's barriers are 13 kJ/mol (17%) off on average for molecules in water, and order 49 of 53 clearly different pairs rightly, but its differences are about as far off as the measured ones are large. Against films' etch rates it's 27 kJ/mol (30%) off for Si, Ge and their compounds, and 44 (54%) too low for metals' oxides. It orders only 24 of 35 clear pairs of films rightly, and wrongly makes nitride faster than silica in dilute HF, and Ge slower than Si in H₂O₂.", "A metal starts with at most four neighbours here, fewer than it has in many solids, and so may react far more easily than its film. Its levels include its uptake of water, which is taken to be fast, so they aren't like for like with a nonmetal's. It can take up only the case's own few waters, which it shares with any second metal, so it may still have too few.", "In our oxidations by peroxides, ωB97M-V is on average 14 kJ/mol (about 12% of the barrier) above CCSD(T) at 100 highest saddles whose O–O is over 1.7 Å, by up to 49, but on average level with it at 292 shorter ones. So a barrier with a long O–O is probably too high, and its choice between two mechanisms with unlike O–O lengths is unreliable.", "The products' complex is the lowest oxidised form that was found, which may lie further steps beyond the last saddle."], "members": [{"member": "Ga(OH)₂(H₂O)–PH₂", "note": "Oxidation in several steps.", "ωB97M-V": 99.3, "PBE0-D3(BJ)": 84.0, "r²SCAN-D4": 58.0, "LC-ωPBE-D3(BJ)": 116.0, "ωB97M-V in C-PCM": 94.9}, {"member": "In(OH)₂(H₂O)–PH₂", "note": "Oxidation in several steps.", "ωB97M-V": 123.3, "PBE0-D3(BJ)": 110.4, "r²SCAN-D4": 61.2, "LC-ωPBE-D3(BJ)": 149.1, "ωB97M-V in C-PCM": 129.2}], "agreement": {"margin": 4.0, "all methods": {"on_each_member's_sign": {"agree": 2, "disagree": 0}, "on_each_pair's_order": {"agree": 0, "disagree": 0, "too_close_to_tell": 1}}, "PBE0-D3(BJ) against ωB97M-V": {"on_each_member's_sign": {"agree": 2, "disagree": 0}, "on_each_pair's_order": {"agree": 1, "disagree": 0}, "mean_difference": -14.1, "mean_absolute_difference_as_percent_of_the_mean_size": 12.7, "mean_absolute_difference_in_changes_between_members_as_percent_of_their_mean_size": 10.0}, "r²SCAN-D4 against ωB97M-V": {"on_each_member's_sign": {"agree": 2, "disagree": 0}, "on_each_pair's_order": {"agree": 0, "disagree": 0, "too_close_to_tell": 1}, "mean_difference": -51.7, "mean_absolute_difference_as_percent_of_the_mean_size": 46.5, "mean_absolute_difference_in_changes_between_members_as_percent_of_their_mean_size": 86.7}, "LC-ωPBE-D3(BJ) against ωB97M-V": {"on_each_member's_sign": {"agree": 2, "disagree": 0}, "on_each_pair's_order": {"agree": 1, "disagree": 0}, "mean_difference": 21.2, "mean_absolute_difference_as_percent_of_the_mean_size": 19.1, "mean_absolute_difference_in_changes_between_members_as_percent_of_their_mean_size": 37.9}, "ωB97M-V in C-PCM against ωB97M-V": {"on_each_member's_sign": {"agree": 2, "disagree": 0}, "on_each_pair's_order": {"agree": 1, "disagree": 0}, "mean_difference": 0.75, "mean_absolute_difference_as_percent_of_the_mean_size": 4.6, "mean_absolute_difference_in_changes_between_members_as_percent_of_their_mean_size": 42.9}}}, {"quantity": "the path's highest free energy above the separate reactants at 25 °C, in kJ/mol", "methods_and_checks": ["Each cluster is a free molecule, whose name gives the bond that breaks after a dash, or as atoms 1 and 2 of its SMILES, and one step's rate isn't a film's etch rate. The functionals' values are def2-TZVPD single points by PySCF 2.15.1, in SMD water unless another continuum is named, on B3LYP-D4's structures, which a learned potential proposed, and with B3LYP-D4's vibrations. Any CCSD(T) is Psi4 1.11's DLPNO, with MP2's correction to the basis limit and ωB97M-V's solvation. The separate reactants are the cluster alone, and the etchant with its waters, each at 1 mol/L but for water, which is pure. Every method's barrier is along the path whose top is the lowest found by ωB97M-V, though it may start from a minimum beside that path, and every method's highest free energy is on that same path, which needn't be the lowest by the other methods. These calculations missed their check against measurements. ωB97M-V's barriers are 13 kJ/mol (17%) off on average for molecules in water, and order 49 of 53 clearly different pairs rightly, but its differences are about as far off as the measured ones are large. Against films' etch rates it's 27 kJ/mol (30%) off for Si, Ge and their compounds, and 44 (54%) too low for metals' oxides. It orders only 24 of 35 clear pairs of films rightly, and wrongly makes nitride faster than silica in dilute HF, and Ge slower than Si in H₂O₂.", "A metal starts with at most four neighbours here, fewer than it has in many solids, and so may react far more easily than its film. Its levels include its uptake of water, which is taken to be fast, so they aren't like for like with a nonmetal's. It can take up only the case's own few waters, which it shares with any second metal, so it may still have too few.", "In our oxidations by peroxides, ωB97M-V is on average 14 kJ/mol (about 12% of the barrier) above CCSD(T) at 100 highest saddles whose O–O is over 1.7 Å, by up to 49, but on average level with it at 292 shorter ones. So a barrier with a long O–O is probably too high, and its choice between two mechanisms with unlike O–O lengths is unreliable.", "The products' complex is the lowest oxidised form that was found, which may lie further steps beyond the last saddle."], "members": [{"member": "Ga(OH)₂(H₂O)–PH₂", "ωB97M-V": 93.0, "PBE0-D3(BJ)": 69.5, "r²SCAN-D4": 37.9, "LC-ωPBE-D3(BJ)": 109.2, "ωB97M-V in C-PCM": 79.2}, {"member": "In(OH)₂(H₂O)–PH₂", "ωB97M-V": 101.3, "PBE0-D3(BJ)": 84.2, "r²SCAN-D4": 26.5, "LC-ωPBE-D3(BJ)": 128.2, "ωB97M-V in C-PCM": 89.3}], "agreement": {"margin": 4.0, "all methods": {"on_each_member's_sign": {"agree": 2, "disagree": 0}, "on_each_pair's_order": {"agree": 0, "disagree": 1}}, "PBE0-D3(BJ) against ωB97M-V": {"on_each_member's_sign": {"agree": 2, "disagree": 0}, "on_each_pair's_order": {"agree": 1, "disagree": 0}, "mean_difference": -20.3, "mean_absolute_difference_as_percent_of_the_mean_size": 20.9, "mean_absolute_difference_in_changes_between_members_as_percent_of_their_mean_size": 77.1}, "r²SCAN-D4 against ωB97M-V": {"on_each_member's_sign": {"agree": 2, "disagree": 0}, "on_each_pair's_order": {"agree": 0, "disagree": 1}, "mean_difference": -65.0, "mean_absolute_difference_as_percent_of_the_mean_size": 66.9, "mean_absolute_difference_in_changes_between_members_as_percent_of_their_mean_size": 237.3}, "LC-ωPBE-D3(BJ) against ωB97M-V": {"on_each_member's_sign": {"agree": 2, "disagree": 0}, "on_each_pair's_order": {"agree": 1, "disagree": 0}, "mean_difference": 21.5, "mean_absolute_difference_as_percent_of_the_mean_size": 22.2, "mean_absolute_difference_in_changes_between_members_as_percent_of_their_mean_size": 128.9}, "ωB97M-V in C-PCM against ωB97M-V": {"on_each_member's_sign": {"agree": 2, "disagree": 0}, "on_each_pair's_order": {"agree": 1, "disagree": 0}, "mean_difference": -12.9, "mean_absolute_difference_as_percent_of_the_mean_size": 13.3, "mean_absolute_difference_in_changes_between_members_as_percent_of_their_mean_size": 21.7}}}, {"quantity": "the free energy of the whole reaction with the neutral reagent, between separate molecules with no explicit water at 25 °C, in kJ/mol", "methods_and_checks": ["Each cluster is a free molecule, whose name gives the bond that breaks after a dash, or as atoms 1 and 2 of its SMILES, and one step's rate isn't a film's etch rate. The functionals' values are def2-TZVPD single points by PySCF 2.15.1, in SMD water unless another continuum is named, on B3LYP-D4's structures, which a learned potential proposed, and with B3LYP-D4's vibrations. Any CCSD(T) is Psi4 1.11's DLPNO, with MP2's correction to the basis limit and ωB97M-V's solvation. The separate reactants are the cluster alone, and the etchant with its waters, each at 1 mol/L but for water, which is pure.", "Against eight measured equilibria, ωB97M-V's net reactions are 28 kJ/mol (109%) too favourable for the four in which HF replaces a borate's OH, and 6 (47%) off on average for the rest."], "members": [{"member": "Ga(OH)₂(H₂O)–PH₂", "ωB97M-V": -337.3, "PBE0-D3(BJ)": -322.6, "r²SCAN-D4": -328.5, "LC-ωPBE-D3(BJ)": -336.5, "CCSD(T)": -344.1, "ωB97M-V in C-PCM": -336.1}, {"member": "In(OH)₂(H₂O)–PH₂", "ωB97M-V": -296.6, "PBE0-D3(BJ)": -282.3, "r²SCAN-D4": -287.9, "LC-ωPBE-D3(BJ)": -300.1, "CCSD(T)": -305.8, "ωB97M-V in C-PCM": -290.0}], "agreement": {"margin": 4.0, "all methods": {"on_each_member's_sign": {"agree": 2, "disagree": 0}, "on_each_pair's_order": {"agree": 1, "disagree": 0}}, "PBE0-D3(BJ) against ωB97M-V": {"on_each_member's_sign": {"agree": 2, "disagree": 0}, "on_each_pair's_order": {"agree": 1, "disagree": 0}, "mean_difference": 14.5, "mean_absolute_difference_as_percent_of_the_mean_size": 4.6, "mean_absolute_difference_in_changes_between_members_as_percent_of_their_mean_size": 1.0}, "r²SCAN-D4 against ωB97M-V": {"on_each_member's_sign": {"agree": 2, "disagree": 0}, "on_each_pair's_order": {"agree": 1, "disagree": 0}, "mean_difference": 8.75, "mean_absolute_difference_as_percent_of_the_mean_size": 2.8, "mean_absolute_difference_in_changes_between_members_as_percent_of_their_mean_size": 0.2}, "LC-ωPBE-D3(BJ) against ωB97M-V": {"on_each_member's_sign": {"agree": 2, "disagree": 0}, "on_each_pair's_order": {"agree": 1, "disagree": 0}, "mean_difference": -1.35, "mean_absolute_difference_as_percent_of_the_mean_size": 0.7, "mean_absolute_difference_in_changes_between_members_as_percent_of_their_mean_size": 10.6}, "CCSD(T) against ωB97M-V": {"on_each_member's_sign": {"agree": 2, "disagree": 0}, "on_each_pair's_order": {"agree": 1, "disagree": 0}, "mean_difference": -8.0, "mean_absolute_difference_as_percent_of_the_mean_size": 2.5, "mean_absolute_difference_in_changes_between_members_as_percent_of_their_mean_size": 5.9}, "ωB97M-V in C-PCM against ωB97M-V": {"on_each_member's_sign": {"agree": 2, "disagree": 0}, "on_each_pair's_order": {"agree": 1, "disagree": 0}, "mean_difference": 3.9, "mean_absolute_difference_as_percent_of_the_mean_size": 1.2, "mean_absolute_difference_in_changes_between_members_as_percent_of_their_mean_size": 13.3}}}]}